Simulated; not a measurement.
{"formula": "NaEu(C4H4O6)(C8H4O4)·2H2O", "space_group": "C222_1", "property": "a calculation that gave no result", "of": {"calculation": "the peeling of one layer"}, "method": {"name": "the peeling of one layer, for the crystal as relaxed in r²SCAN+rVV10", "program": "The DFT code for the ground state"}, "notes": ["The remaining notes are on the crystal's structure and ground state.", "r²SCAN puts Eu's filled 4f levels too high, which narrows the gap of a compound of divalent Eu or closes it, and its volume can be 5% too small. It also binds trivalent Eu too weakly, by about 0.6 eV for each Eu atom beyond its usual error, in our test against measurement.", "Beside the open 4f shell of trivalent Ce, Eu or Yb, the gap in r²SCAN+rVV10 usually opens at the 4f levels, and was 4 to 8 times too narrow in our tests on five oxides.", "r²SCAN+rVV10 can choose the wrong magnetic order, or give one to a crystal that really has none."], "caution": "Some of these results are doubtful; see the notes after them.", "structure": {"cell": {"a": 6.805, "b": 30.416, "c": 7.496}, "sites": [["Na", "4b", 0, 0.1404, 0.25], ["Eu", "4b", 0, 0.6944, 0.25], ["H", "8c", 0.1203, 0.1045, 0.5978], ["H", "8c", 0.1124, 0.3478, 0.3769], ["H", "8c", 0.107, 0.1002, 0.9134], ["H", "8c", 0.2227, 0.2886, 0.23], ["H", "8c", 0.1865, 0.0494, 0.2256], ["H", "8c", 0.1866, 0.0324, 0.7763], ["C", "4b", 0, 0.4136, 0.25], ["C", "4b", 0, 0.4627, 0.25], ["C", "4b", 0, 0.554, 0.25], ["C", "4b", 0, 0.6027, 0.25], ["C", "8c", 0.0909, 0.2847, 0.3118], ["C", "8c", 0.1044, 0.2417, 0.4141], ["C", "8c", 0.1769, 0.4857, 0.2642], ["C", "8c", 0.1774, 0.4688, 0.7366], ["O", "8c", 0.012, 0.1012, 0.5151], ["O", "8c", 0.0396, 0.241, 0.5699], ["O", "8c", 0.0774, 0.3194, 0.4376], ["O", "8c", 0.1598, 0.3935, 0.281], ["O", "8c", 0.1611, 0.3764, 0.739], ["O", "8c", 0.1776, 0.2089, 0.3347]], "relaxed_in": "r²SCAN+rVV10", "starting_structure": "a measured one from the Crystallography Open Database"}, "ground_state": {"method": "r²SCAN+rVV10", "program": "dft", "energy_above_hull_meV_per_atom": 141, "magnetic_order": "ferromagnetic", "kind_of_order_is_decided_in_this_method": false}, "notes_on_the_results": {"notes": ["Those differ slightly, which adds to the error of any difference between the runs, and can by itself fail a check.", "One of the crystal's layers was to be taken out into vacuum, but the free layer's band gap or moments differ so much from the crystal's that its magnetic electrons may have settled in another state, so the two energies aren't compared.", "The remaining notes are on the crystal's structure and ground state.", "Its Eu has a moment of about 6 μB, which marks it as trivalent, or nearly so. The real trivalent ion has no moment in its ground state, since its orbital moment, which is left out here, cancels its spin. r²SCAN+rVV10 also puts its one empty majority-spin 4f level at or just above the Fermi level, which closes any real gap or makes it far too narrow.", "The magnetic order is undecided, since the lowest states are too close to rank with confidence."]}, "run_times": {"this_calculation": ["r²SCAN+rVV10 single point, 2 runs (76 atoms, spin-polarised): 61 s (25 k-points, cell with vacuum) and 83 s (75 k-points) on 16 vCPUs (AMD EPYC).", "r²SCAN+rVV10 single point (76 atoms, 25 k-points, spin-polarised, cell with vacuum): 12 min on 32 vCPUs (AMD EPYC).", "Together these used 7.0 vCPU-hours."]}}